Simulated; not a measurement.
{"formula": "La2ZnRhO6", "space_group": "P2_1/c", "property": "orbital make-up of the electronic states", "method": {"name": "r²SCAN, with Löwdin's projections of the states", "program": "our DFT code", "known_error": "In our tests on 61 crystals, our DFT code and VASP agreed within 0.05 eV on a centre and 1 point on a share nine times in ten, but another choice of orbitals often changes a share by 10 to 60% of itself, and typically moves a centre by 0.1 eV, or by 0.3 for an early metal's d and 0.7 for a metal's p."}, "notes": ["Our DFT code projects the states on free atoms' orbitals, made orthogonal by Löwdin's method, and our own script averages over energy, so counts and shares are approximate.", "A shell's centre is the mean energy of the middle 80% of its filled states, over all its element's atoms, and its marks are the means around their 10% and 90% points. Its count includes its share of the bonds, so a formally empty shell has one too.", "What a shell has below the lowest energy that is counted, as in the 2s bands of N, O and F, is left out, so its count can be short.", "In our tests against measurement (in arXiv:1505.05245 and arXiv:2007.11150), r²SCAN put the d states of Zn and Cd 1.6 to 3.2 eV too high.", "Energies are from the valence-band top, and states are counted down to −12 eV, or −17 for Zn 3d. A shell may have gaps between its marks, so its centre is a mean and needn't be a level. Weight in a distant band can pull a mark far out, and the centre too.", "The shares of the highest filled and the lowest empty state are means over any states that are degenerate with them. Those within 0.3 eV can differ, since a flatter band nearby can outweigh that state.", "The rest of the states lies in shells that aren't named, such as most elements' outer s, or in no orbital, as between the atoms. Most metals' empty p shells aren't projected on, so their neighbours' counts and shares take in part of that weight.", "The d shell of La is wide enough to take in part of the neighbours' states, so its weight in the filled states can be too high.", "The f shell of La is empty in the free atom, so its count is mixed in from other states, and its weight in the filled states depends much on the projection.", "The remaining notes are on the crystal's structure and ground state.", "r²SCAN can choose the wrong magnetic order, or give one to a crystal that really has none."], "caution": "The crystal's structure or ground state is in some doubt; see the notes after the results.", "structure": {"cell": {"a": 5.586, "b": 5.672, "c": 9.612, "beta": 125.11}, "sites": [["La", "4e", 0.2369, 0.0472, 0.7486], ["Zn", "2a", 0, 0, 0], ["Rh", "2d", 0.5, 0, 0.5], ["O", "4e", 0.1604, 0.2066, 0.4527], ["O", "4e", 0.2572, 0.7152, 0.4559], ["O", "4e", 0.3394, 0.0187, 0.2549]], "relaxed_in": "r²SCAN", "starting_structure": "a measured one from the Crystallography Open Database"}, "values": {"filled_shells": {"La 5d": {"electrons_per_atom": 1.1, "centre_eV": -3.61, "lower_mark_eV": -5.8, "upper_mark_eV": -1.4}, "La 4f": {"electrons_per_atom": 0.2, "centre_eV": -2.6, "lower_mark_eV": -5.0, "upper_mark_eV": -0.9}, "Zn 3d": {"electrons_per_atom": 9.9, "centre_eV": -5.41, "lower_mark_eV": -6.3, "upper_mark_eV": -3.0}, "Rh 4d": {"electrons_per_atom": 7.0, "centre_eV": -3.24, "lower_mark_eV": -6.1, "upper_mark_eV": -0.3}, "O 2p": {"electrons_per_atom": 4.9, "centre_eV": -3.14, "lower_mark_eV": -5.8, "upper_mark_eV": -1.2}}, "shares_within_0.3_eV_of_the_valence_band_top_percent": {"Rh 4d": 51, "O 2p": 41, "La 5d": 4, "La 4f": 1, "Zn 3d": 1, "the rest": 2}, "shares_within_0.3_eV_of_the_conduction_band_bottom_percent": {"Rh 4d": 57, "O 2p": 36, "La 5d": 3, "La 4f": 1, "Zn 3d": 1, "the rest": 3}, "shares_of_the_highest_filled_state_percent": {"Rh 4d": 51, "O 2p": 42, "La 5d": 3, "La 4f": 1, "Zn 3d": 1, "the rest": 2}, "shares_of_the_lowest_empty_state_percent": {"Rh 4d": 63, "O 2p": 29, "La 5d": 4, "La 4f": 1, "the rest": 3}, "other_spins_edge_below_the_valence_band_top_eV": 0.15, "other_spins_edge_above_the_conduction_band_bottom_eV": 1.87, "top_and_bottom_have_opposite_spins": false}, "ground_state": {"method": "r²SCAN", "program": "our DFT code", "energy_above_hull_meV_per_atom": 0, "magnetic_order": "ferromagnetic", "kind_of_order_is_decided_in_this_method": false}, "notes_on_the_results": {"notes": ["The remaining notes are on the crystal's structure and ground state.", "The magnetic order is undecided, since the lowest states are too close to rank with confidence.", "The gap depends on the order: in r²SCAN and on the same k-points, another state, with opposed spins and no net moment, has a gap of 0.30 eV.", "Without a U, the gap in r²SCAN of a compound with moments on an open d shell can be several times too narrow.", "The ground state leaves out spin–orbit coupling, which is strong on Rh, and can change or remove the moments, and with them the order and any gap."]}, "run_times": {"this_property": ["Our DFT code, r²SCAN single point with density of states (20 atoms, 210 k-points, 700-point k-mesh for the density of states, spin-polarised): 2.3 min on 16 vCPUs (AMD EPYC)."]}}